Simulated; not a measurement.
{"formula": "NaBaYCl6", "space_group": "P-31c", "property": "spin–orbit splittings at the band edges", "method": {"name": "r²SCAN with spin–orbit coupling", "program": "dft", "known_error": "In our tests on 11 semiconductors with no atom heavier than tellurium, r²SCAN's split-off energies were typically 5% under the measured ones (in Carrier and Wei, arXiv:cond-mat/0403409), while its gaps are usually too narrow, and its spin splittings have had only one test against measurement (Sakano et al., arXiv:1205.3005)."}, "notes": ["The bands, and so the gap, were made self-consistent with spin–orbit coupling, with no atom moved.", "The crystal has an inversion, which with time reversal keeps every level twofold, so no band's spins are split.", "Coordinates of k are in the reciprocal axes of the conventional cell.", "The remaining notes are on the crystal's structure and ground state.", "The gap of a halide in r²SCAN+rVV10 is typically 25 to 35% too narrow, by our tests."], "structure": {"cell": {"a": 6.975, "c": 13}, "sites": [["Na", "2c", "1/3", "2/3", 0.25], ["Ba", "2b", 0, 0, 0], ["Y", "2d", "2/3", "1/3", 0.25], ["Cl", "12i", 0.0125, 0.3687, 0.6336]], "relaxed_in": "r²SCAN+rVV10", "starting_structure": "a calculated one from the Alexandria database"}, "values": {"r²SCAN_gap_without_the_coupling_eV": 5.78, "r²SCAN_gap_with_the_coupling_eV": 5.77, "valence_top_at": "near k = (0.29, 0, 0)", "conduction_bottom_at": "M", "valence_spin_splitting_meV": 0, "valence_spin_splitting_coefficient_α_eV_Å": 0, "conduction_spin_splitting_meV": 0, "conduction_spin_splitting_coefficient_α_eV_Å": 0}, "ground_state": {"method": "r²SCAN+rVV10", "program": "dft", "energy_above_hull_meV_per_atom": 49, "magnetic_order": "none"}, "notes_on_the_results": {"notes": ["Without the coupling, neither edge is a threefold level that lies clear of the other bands, so no split-off energy is given."]}, "run_times": {"this_property": ["r²SCAN single point, 2 runs (18 atoms): 13 s (75 k-points) and 14 s (32 k-points) on 4 vCPUs (Intel Xeon).", "r²SCAN single point with band energies, 2 runs (18 atoms, 32 k-points): 11 s (bands at 26 k-points) and 12 s (bands at 19 k-points) on 16 vCPUs (Intel Xeon).", "r²SCAN+SOC single point with band energies (18 atoms, 32 k-points, with a search for the band edges over many further k-points): 18 s on 16 vCPUs (AMD EPYC).", "Together these used 13 vCPU-minutes."]}}